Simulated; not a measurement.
{"formula": "GaAlTe3", "space_group": "Cc", "property": "point defect", "of": {"defect": "Mg on Al's site"}, "method": {"name": "r²SCAN+rVV10 supercell at one k-point, searched from several starting structures in PBEsol, corrected for its size, and set against HSE06's band edges", "program": "VASP 6.6.1, with our DFT code for the band edges and the permittivity, and pydefect 0.10.1 for the correction", "known_error": "Twenty-four acceptors' levels were 0.26 eV from measured ones on average, and mostly too deep; formation energies were 0.5 eV off for Schottky and Frenkel pairs, nearly all in halides, and a like calculation of neutral oxygen vacancies was 0.8 eV off."}, "notes": ["Charges from +1 to −1 were calculated, in a supercell of 50 atoms whose images lie 11.7 Å apart. There, at one mean-value k-point, away from Γ, VASP relaxed eight defect structures with PBEsol, and then, with r²SCAN+rVV10, the best at each charge that the defect held. A relaxation stops, often at its first step in the second functional, once it is predicted to gain under 4 meV more in the first or 8 meV in the second, and that gain is counted. One that runs out of steps may have up to 50 meV left. The size correction (after Kumagai and Oba) uses a static permittivity of 10.7 to 13.4 by axis.", "Only the nearest neighbours are listed, so longer bonds may be left out.", "The remaining notes are on the crystal's structure and ground state.", "Without spin–orbit coupling, a narrow gap in r²SCAN+rVV10 of a compound of Sb, Te, Hg or Tl can be too wide as well as too narrow.", "With spin–orbit coupling a gap in r²SCAN+rVV10 is usually too narrow, so it needn't be nearer the real one than the gap without."], "caution": "Some of these results are doubtful; see the notes after them.", "structure": {"cell": {"a": 7.243, "b": 12.686, "c": 7.218, "beta": 108.55}, "sites": [["Ga", "4a", 0, 0.2505, 0], ["Al", "4a", 0.0284, 0.0866, 0.5042], ["Te", "4a", 0.3623, 0.4225, 0.6183], ["Te", "4a", 0.3894, 0.2375, 0.1119], ["Te", "4a", 0.3994, 0.083, 0.6456]], "relaxed_in": "r²SCAN+rVV10", "starting_structure": "a calculated one, made by putting other elements into a structure from the Materials Project or the Crystallography Open Database and relaxing it with the learned potential PET-OMat"}, "values": {"host_band_gap_eV": 1.4, "stable_charges": [0, -1], "transition_levels": [{"charges": "0/-1", "above_valence_band_eV": 0.04, "below_conduction_band_eV": 1.36, "kind": "shallow acceptor"}], "formation_energy_with_fermi_level_at_valence_band_top_eV": {"0": 1.04, "-1": 1.09}, "formation_energy_with_fermi_level_in_mid_gap_eV": 0.39, "growth_for_these_energies": {"favours_the_defect": "most", "chemical_potentials_from_elements_at_0_K_eV": {"Mg": -2.14, "Al": -1.24}, "in_equilibrium_with": ["solid Al₂Te₃ from the Materials Project", "solid Ga₂Te₃ from the Materials Project", "solid Ga₂Te₅ from the Materials Project", "solid MgAl₂Te₄ (structure by analogy)"]}}, "ground_state": {"method": "r²SCAN+rVV10", "program": "our DFT code", "energy_above_hull_meV_per_atom": 2, "magnetic_order": "none"}, "notes_on_the_results": {"notes": ["Aligned by the mean electrostatic potential, HSE06's valence-band top lies 0.23 eV below r²SCAN+rVV10's, and its conduction-band bottom 0.19 eV above r²SCAN+rVV10's, whose gap is 0.98 eV with the supercell's settings. These values leave out spin–orbit coupling, which narrows the ground state's gap by 0.15 eV. Unless it is said below, a deep level stays put while those edges move, so its depth changes by that edge's shift.", "The level (0/−1) is shallow: no deeper state of its hole was found by a search that began in PBEsol, and a hydrogen-like model with a calculated band mass of 0.42 free-electron masses binds it by roughly 0.043 eV.", "At a charge of −1, it has 4 Te at 2.70 to 2.80 Å, where Al had 4 Te at 2.55 to 2.66 Å.", "These energies put the crystal 2 meV per atom above its competing phases of other formulas, which is within the functional's error, so it is taken as level with them, which narrows the chemical potentials' range or fixes them.", "With the Fermi level at the valence-band top, the formation energy is 1.54 eV at a charge of +1. By these runs that charge is never stable, and in a larger cell the defect may not keep it.", "With the Fermi level less than 0.31 eV below the conduction-band bottom its energy is below zero, so it would form until it had pushed the Fermi level back."]}, "run_times": {"this_property": ["Our DFT code, r²SCAN single point, 2 runs (10 atoms): 13 s (36 k-points) and 28 s (5×5×5 k-mesh) on 4 vCPUs.", "Our DFT code, r²SCAN single point with band energies (10 atoms, 36 k-points, bands at 79 k-points): 13 s on 16 vCPUs (AMD EPYC).", "Our DFT code, r²SCAN single point with band energies, 3 runs (10 atoms, 36 k-points): from 18 s (bands at 10 k-points) to 29 s (bands at 45 k-points) on 4 vCPUs (AMD EPYC), summing to 69 s.", "Our DFT code, HSE06 single point with band energies (10 atoms, 60 k-points, bands at 4 k-points): 3.8 min on 16 vCPUs (Intel Xeon).", "Our DFT code, r²SCAN single point with band energies (10 atoms, 4×4×4 k-mesh, bands at 4 k-points): 19 s on 4 vCPUs (Intel Xeon).", "Our DFT code, r²SCAN DFPT Γ-point phonons, permittivity and Born charges with their ground state (10 atoms, 80 k-points, 7×7×7 k-mesh for the density and further k-points of its own for the field's response): 6.0 min on 16 vCPUs (Intel Xeon).", "pydefect, finite-size charge corrections, 8 runs: 2 to 4 s each on 4 vCPUs, summing to 26 s.", "Its runs, timed or not, include those on the perfect crystal, and any on an element, but not those behind its hull of competing phases."]}}